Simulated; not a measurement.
{"formula": "(H3O)Ag(HSO4)2", "space_group": "P2_1/c", "property": "Bader charges", "method": {"name": "r²SCAN+rVV10, with Bader's analysis of the density", "program": "our DFT code", "known_error": "In our tests on over 100 crystals, our DFT code's and VASP's mean charges of an element differed by 0.01 e in the median, and by about 0.3 e at most, in perchlorates, where our DFT code's match a calculation with all the electrons."}, "notes": ["Sites are numbered by element in the order of the structure's list, and are given only where an element's atoms differ by 0.05 e or more.", "A Bader charge is not an oxidation state: in a salt it's usually smaller, and in an alloy it also counts how the atoms share the space.", "Our own script averages the atoms' charges, and gives any maximum of the density on a bond between two like atoms of a non-metal or metalloid to those atoms.", "The remaining notes are on the crystal's structure and ground state.", "r²SCAN+rVV10 puts Cu's and Ag's filled d levels too high, so such a compound's gap is typically 0.8 to 1.5 eV too narrow, and can close."], "values": {"mean_charges_e": {"Ag": 0.81, "H": 0.68, "S": 4.04, "O": -1.37}, "charges_of_unlike_sites_e": {"O1": -1.4, "O2": -1.39, "O3": -1.4, "O4": -1.33, "O5": -1.4, "O6": -1.33, "O7": -1.25, "O8": -1.39, "O9": -1.4}, "mean_basin_volumes_Å3": {"Ag": 18.5, "H": 1.3, "S": 3.7, "O": 15.6}}, "structure": {"cell": {"a": 6.819, "b": 12.979, "c": 8.057, "beta": 104.53}, "sites": [["Ag", "4e", 0.1003, 0.0354, 0.2765], ["H", "4e", 0.1542, 0.7207, 0.9618], ["H", "4e", 0.3217, 0.224, 0.5356], ["H", "4e", 0.359, 0.572, 0.4801], ["H", "4e", 0.4463, 0.2037, 0.2021], ["H", "4e", 0.4728, 0.1696, 0.71], ["S", "4e", 0.0033, 0.6948, 0.6217], ["S", "4e", 0.3941, 0.5229, 0.2326], ["O", "4e", 0.0863, 0.1147, -0.0012], ["O", "4e", 0.0854, 0.6541, 0.795], ["O", "4e", 0.1398, 0.2194, 0.381], ["O", "4e", 0.1934, 0.7406, 0.5741], ["O", "4e", 0.2358, 0.0063, 0.5856], ["O", "4e", 0.2803, 0.5752, 0.357], ["O", "4e", 0.45, 0.2317, 0.633], ["O", "4e", 0.4621, 0.0987, 0.3022], ["O", "4e", 0.503, 0.0676, 0.8246]], "relaxed_in": "r²SCAN+rVV10", "starting_structure": "a calculated one from the Materials Project"}, "ground_state": {"method": "r²SCAN+rVV10", "program": "our DFT code", "energy_above_hull_meV_per_atom": 1, "magnetic_order": "none"}, "run_times": {"this_property": ["Our DFT code, r²SCAN+rVV10 single point with Bader charges (68 atoms, 60 k-points): 56 s on 16 vCPUs (AMD EPYC)."]}}